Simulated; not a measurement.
{"material": "amorphous Sn₆₄Ga₃₆ oxide", "nominal_atomic_percent": {"Ga": 12.77, "O": 64.54, "Sn": 22.7}, "how_its_cells_were_made": "The learned potential PET-MAD-S 1.6 cooled 6 melts of about 100 atoms (starting temperature 3100 to 3600 K) at 69 to 79 K/ps, with its pressure corrected to DFT's, to 45% of their starting temperature, and then to 300 K in a few ps. VASP, in r²SCAN+rVV10 without spin, then relaxed each glass's atoms and volume at 0 K. Springs kept the hot anions from pairing. So fast a quench leaves more disorder than a real glass has, and the composition may really crystallise or unmix.", "cell": "Number 4 of 6. One cell's values scatter about the glass's.", "atoms_in_the_cell": {"Ga": 12, "O": 64, "Sn": 23}, "structure": {"method": "A learned potential's quench, last relaxed in r²SCAN+rVV10 by our DFT code.", "cubic_cell_side_angstrom": 10.656, "positions_angstrom": {"Ga": [[0.46, 4.97, 2.34], [8.88, 9.71, 6.91], [9.22, 5.0, 7.62], [3.84, 9.12, 6.33], [0.12, 8.39, 1.21], [4.57, 1.71, 4.29], [7.88, 4.63, 4.67], [1.02, 0.8, 6.45], [2.95, 8.64, 0.16], [10.0, 10.57, 10.11], [1.55, 3.45, 4.37], [1.11, 8.81, 8.58]], "O": [[4.4, 7.71, 7.54], [6.68, 4.91, 3.13], [5.41, 1.9, 2.64], [1.17, 5.25, 4.06], [0.07, 1.76, 0.17], [4.75, 8.5, 3.26], [6.5, 2.52, 8.26], [1.11, 1.49, 8.2], [1.76, 4.98, 8.95], [9.61, 6.28, 8.97], [10.6, 6.6, 1.48], [10.28, 9.81, 8.32], [4.89, 0.13, 8.06], [8.1, 2.93, 1.58], [10.49, 7.86, 5.14], [7.74, 4.31, 10.18], [6.81, 0.75, 4.65], [8.12, 2.81, 4.46], [6.16, 1.29, 0.14], [2.18, 8.36, 1.87], [6.71, 9.08, 9.92], [10.07, 0.14, 5.92], [7.66, 0.42, 7.27], [2.88, 0.77, 2.25], [1.84, 4.94, 0.95], [3.23, 1.79, 10.27], [7.92, 6.35, 5.56], [6.89, 6.13, 8.52], [1.18, 10.6, 3.77], [9.33, 8.85, 10.6], [5.28, 6.82, 1.4], [0.11, 5.11, 6.61], [3.54, 6.92, 10.14], [4.46, 9.64, 0.77], [6.89, 10.16, 2.32], [9.95, 3.55, 8.61], [4.18, 10.59, 4.61], [9.45, 0.86, 2.81], [5.33, 5.79, 5.44], [1.65, 7.49, 7.46], [0.6, 10.16, 0.85], [0.8, 3.03, 2.76], [7.72, 6.89, 0.73], [9.17, 5.39, 3.3], [2.51, 10.41, 6.81], [8.3, 9.21, 5.0], [0.82, 2.56, 5.8], [7.94, 4.09, 6.61], [2.69, 5.38, 6.37], [2.51, 9.73, 9.36], [5.52, 2.71, 5.61], [9.66, 8.63, 2.74], [3.72, 5.39, 2.96], [4.94, 4.19, 0.16], [3.32, 3.09, 4.55], [1.08, 7.75, 10.14], [9.92, 4.45, 0.74], [3.12, 2.82, 7.4], [4.67, 4.94, 7.94], [5.7, 8.77, 5.88], [7.96, 8.26, 7.59], [7.01, 7.66, 3.32], [2.71, 8.2, 5.02], [8.51, 0.98, 9.75]], "Sn": [[9.12, 2.81, 10.37], [4.43, 1.08, 0.99], [3.15, 6.32, 8.24], [0.47, 5.8, 10.3], [0.84, 1.19, 1.95], [2.91, 9.47, 3.38], [6.04, 4.24, 9.19], [8.16, 7.61, 9.52], [7.49, 1.57, 2.86], [1.3, 6.63, 5.59], [3.11, 0.93, 8.51], [5.3, 6.43, 3.46], [4.19, 4.08, 6.14], [6.32, 7.08, 6.81], [1.15, 3.51, 7.64], [9.94, 10.06, 4.08], [3.74, 5.51, 0.98], [6.32, 9.53, 4.19], [8.88, 7.31, 4.06], [7.31, 2.14, 6.29], [6.21, 8.58, 1.18], [7.96, 5.02, 1.51], [6.59, 0.47, 9.07]]}}, "density": {"method": "The volume that VASP's r²SCAN+rVV10 gave after the learned potential's quench.", "known_error": "It was 4% from the measured density (root mean square) in 45 oxide glasses and dense films.", "g_per_cm3": 6.3}, "thermal_conductivity": {"method": "Calculated by the harmonic theory of Allen and Feldman, in r²SCAN+rVV10 without spin, by our plane-wave PAW DFT code. That relaxed the cell's atoms again at its volume, to 0.003 eV/Å, and found its force constants by perturbation theory, at 500 eV and Γ. They were interpolated to 4×4×4 wavevectors, with the long-ranged forces of the Born charges. A mode's diffusivity sums its couplings to the others by the heat flux, and we gave that sum's delta function a Gaussian's standard deviation of 1.1 meV, which is four spacings of the lower half of the modes. The modes have Bose–Einstein statistics, and the structure is frozen at every temperature. Anharmonicity, the long free paths of sound waves, any electrons' heat and a film's interfaces are left out.", "known_error": "It usually reads low, and it failed its check on films. For about 55 bulk oxide glasses at room temperature, it gave a median 0.8 of the measured value, and 0.65 to 1.1 for eight in ten. About a quarter of those were measured as diffusivities, which we multiplied by our own heat capacities. For 19 oxide and nitride films the median was 0.8 too, but that range was 0.5 to 1.6, and it predicted the changes between one laboratory's films no better than assuming none. In–Zn and In–Ga–Zn oxides read 0.45 to 0.75, and no oxide of Hf or Zr could be checked. Other temperatures are nearly unchecked, and the cold values can be much lower still, as Si₃N₄'s was at 100 K.", "at_300_k_w_per_m_k": 0.865, "along_x_y_and_z_at_300_k_w_per_m_k": [0.851, 0.856, 0.888], "by_temperature_w_per_m_k": {"100 K": 0.455, "150 K": 0.618, "200 K": 0.73, "250 K": 0.809, "300 K": 0.865, "400 K": 0.935, "500 K": 0.973, "600 K": 0.996}}, "dielectric_response": {"method": "Perturbation theory in r²SCAN+rVV10 by our DFT code, on a shifted 2×2×2 mesh, with the ions' part from the harmonic modes at Γ. One soft mode can dominate that part in a cell.", "known_error": "These weren't themselves checked against measurements. In 356 oxide cells both constants were a median 2% above those of a method in VASP, whose static constant erred by about 25% against measured oxides. That one was 1.6 to 1.8 times too high for five of nine films with much La or Zr, and only 0.4 to 0.6 of the four highest measured constants, those of Nb₂O₅, SrTa₂O₆, LaLuO₃ and a bismuth borate.", "electronic_dielectric_constant": 4.13, "static_dielectric_constant": 15.0, "mean_born_charges_e": {"Ga": 3.13, "O": -2.07, "Sn": 4.12}}, "run_times": ["r²SCAN+rVV10 relaxation, perturbation theory with a field and Allen–Feldman sums in our DFT code (99 atoms): 730 s on 16 vCPUs (AMD EPYC)."]}